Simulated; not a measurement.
{"formula": "CsLaSnBr6", "space_group": "P312", "property": "orbital make-up of the electronic states", "method": {"name": "r²SCAN+rVV10, with Löwdin's projections of the states", "program": "our DFT code", "known_error": "In our tests on 61 crystals, our DFT code and VASP agreed within 0.05 eV on a centre and 1 point on a share nine times in ten, but another choice of orbitals often changes a share by 10 to 60% of itself, and typically moves a centre by 0.1 eV, or by 0.3 for an early metal's d and 0.7 for a metal's p."}, "notes": ["Our DFT code projects the states on free atoms' orbitals, made orthogonal by Löwdin's method, and our own script averages over energy, so counts and shares are approximate.", "A shell's centre is the mean energy of the middle 80% of its filled states, over all its element's atoms, and its marks are the means around their 10% and 90% points. Its count includes its share of the bonds, so a formally empty shell has one too.", "Energies are from the valence-band top, and states are counted down to −12 eV, or −17 for Cs 5p, La 5d, Sn 5s, Sn 5p and Br 4p. A shell may have gaps between its marks, so its centre is a mean and needn't be a level. Weight in a distant band can pull a mark far out, and the centre too.", "The shares of the highest filled and the lowest empty state are means over any states that are degenerate with them. Those within 0.3 eV can differ, since a flatter band nearby can outweigh that state.", "The rest of the states lies in shells that aren't named, such as most elements' outer s, or in no orbital, as between the atoms. Most metals' empty p shells aren't projected on, so their neighbours' counts and shares take in part of that weight.", "The empty d shell of Cs isn't projected on, so the other atoms' shares take in part of that weight.", "The d shell of La is wide enough to take in part of the neighbours' states, so its weight in the filled states can be too high.", "The f shell of La is empty in the free atom, so its count is mixed in from other states, and its weight in the filled states depends much on the projection.", "r²SCAN puts the empty f levels of La too low, so their share of the lowest empty states can be too high.", "These states are calculated without spin–orbit coupling, which would split Br 4p, Cs 5p and Sn 5p.", "The remaining notes are on the crystal's structure and ground state.", "The gap of a halide in r²SCAN+rVV10 is typically 25 to 35% too narrow, by our tests.", "With spin–orbit coupling a gap in r²SCAN+rVV10 is usually too narrow, so it needn't be nearer the real one than the gap without."], "values": {"filled_shells": {"Cs 5p": {"electrons_per_atom": 6.0, "centre_eV": -7.28, "lower_mark_eV": -7.3, "upper_mark_eV": -7.2}, "La 5d": {"electrons_per_atom": 1.6, "centre_eV": null, "lower_mark_eV": null, "upper_mark_eV": -1.4}, "La 4f": {"electrons_per_atom": 0.2, "centre_eV": -1.59, "lower_mark_eV": -2.3, "upper_mark_eV": -0.6}, "Sn 5s": {"electrons_per_atom": 2.0, "centre_eV": -4.63, "lower_mark_eV": -6.8, "upper_mark_eV": -0.1}, "Sn 5p": {"electrons_per_atom": 1.4, "centre_eV": null, "lower_mark_eV": null, "upper_mark_eV": -2.5}, "Br 4p": {"electrons_per_atom": 5.4, "centre_eV": -1.99, "lower_mark_eV": -3.1, "upper_mark_eV": -1.3}}, "shares_within_0.3_eV_of_the_valence_band_top_percent": {"Br 4p": 64, "Sn 5s": 29, "La 5d": 4, "La 4f": 1, "the rest": 2}, "shares_within_0.3_eV_of_the_conduction_band_bottom_percent": {"La 4f": 95, "Br 4p": 1, "Sn 5p": 1, "La 5d": 1, "the rest": 1}, "shares_of_the_highest_filled_state_percent": {"Br 4p": 66, "Sn 5s": 29, "La 5d": 2, "La 4f": 2, "the rest": 1}, "shares_of_the_lowest_empty_state_percent": {"La 4f": 74, "Sn 5p": 16, "La 5d": 4, "Br 4p": 2, "the rest": 4}}, "structure": {"cell": {"a": 7.765, "c": 7.274}, "sites": [["Cs", "1a", 0, 0, 0], ["La", "1d", "1/3", "2/3", 0.5], ["Sn", "1f", "2/3", "1/3", 0.5], ["Br", "6l", 0.0022, 0.3876, 0.2641]], "relaxed_in": "r²SCAN+rVV10", "starting_structure": "a calculated one from the Alexandria database"}, "ground_state": {"method": "r²SCAN+rVV10", "program": "our DFT code", "energy_above_hull_meV_per_atom": 80, "magnetic_order": "none"}, "notes_on_the_results": {"notes": ["Part of La 5d lies far down, among the s bands, which pull its lower mark down to −13.6 eV, and can pull its centre too, which comes out at −3.49 eV, so neither is given as a value.", "Part of Sn 5p lies far down, among the s bands, which pull its lower mark down to −14.1 eV, and can pull its centre too, which comes out at −4.07 eV, so neither is given as a value.", "The highest energy at which Cs 5p holds most of the states is −7.24 eV, and the next band begins 1.00 eV above that."]}, "run_times": {"this_property": ["Our DFT code, r²SCAN+rVV10 single point with density of states (9 atoms, 4×4×4 k-mesh, 648-point k-mesh for the density of states): 28 s on 16 vCPUs (AMD EPYC)."]}}